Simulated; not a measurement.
{"formula": "LaRuPdGe2", "space_group": "I-4m2", "property": "electric field gradients and quadrupole couplings", "method": {"name": "r²SCAN", "program": "our DFT code", "known_error": "In our tests on 74 crystals, 83 quadrupole couplings of various elements lay typically 10% from the measured ones, and within 25% four times in five, though small ones can be far off."}, "notes": ["The gradients are for atoms at rest. Vzz is the tensor's principal value of largest size. A coupling is the size of eQVzz/h, for the isotope's tabulated quadrupole moment Q (Stone, IAEA, INDC(NDS)-0833, 2021).", "The gradient at Pd is what is left of large parts that cancel. In our repeats of gradients over 0.3 × 10²¹ V/m² that passed our other checks, our DFT code's and VASP's sizes differed by over a quarter at 3 of 36 sites of Pd and 12 of 55 of Pt."], "caution": "Some of these results are doubtful; see the notes after them.", "values": {"sites": {"La": {"Vzz_1e21_V_per_m2": -5.61, "asymmetry": 0.0, "Vzz_axis": "along c", "isotope": "139La", "quadrupole_coupling_size_MHz": 27.9, "highest_NQR_line_MHz": 5.99}, "Ru": {"Vzz_1e21_V_per_m2": -5.36, "asymmetry": 0.0, "isotope": "101Ru", "quadrupole_coupling_size_MHz": 59.6, "highest_NQR_line_MHz": 17.9}, "Pd": {"Vzz_1e21_V_per_m2": 0.05, "asymmetry": 0.0, "isotope": "105Pd", "quadrupole_coupling_size_MHz": 0.727, "highest_NQR_line_MHz": 0.218}, "Ge": {"Vzz_1e21_V_per_m2": -6.35, "asymmetry": 0.92, "isotope": "73Ge", "quadrupole_coupling_size_MHz": 30.1, "highest_NQR_line_MHz": 4.66}}}, "structure": {"cell": {"a": 4.201, "c": 10.751}, "sites": [["La", "2a", 0, 0, 0], ["Ru", "2c", 0, 0.5, 0.25], ["Pd", "2d", 0, 0.5, 0.75], ["Ge", "4e", 0, 0, 0.3732]], "relaxed_in": "r²SCAN", "starting_structure": "a calculated one from the Alexandria database"}, "ground_state": {"method": "r²SCAN", "program": "our DFT code", "energy_above_hull_meV_per_atom": 43, "magnetic_order": "none"}, "notes_on_the_results": {"notes": ["At Ru, Pd and Ge, a coarser mesh of k-points may change the gradient by up to a quarter, or by 0.04 × 10²¹ V/m² where it is small.", "Where the asymmetry is near 1, Vzz's sign and axis say little."]}, "run_times": {"this_property": ["Our DFT code, r²SCAN single point with electric field gradients, 2 runs (5 atoms): 29 s (1,944 k-points) and 49 s (4,000 k-points) on 4 vCPUs (AMD EPYC)."]}}